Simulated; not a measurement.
{"formula": "TmP", "space_group": "Fm-3m", "property": "Seebeck coefficient against doping and temperature", "of": {"carriers": "electrons"}, "method": {"name": "Boltzmann equation at a constant relaxation time, on HSE06's bands without spin–orbit coupling, as our own script fitted them to its levels and r²SCAN's", "program": "Our DFT code and BoltzTraP2 26.3.1", "known_error": "In our tests on five undoped semimetals at 300 K, it had the wrong sign in two, and missed the measured coefficients by 8 to 79 μV/K, while it gave another, Fe₂VAl, a false gap of about 1 eV. In later tests with our DFT code on ScAs and WSi₂, whose bands overlap by over 1 eV, it had the right signs, and missed their small coefficients by up to 7 μV/K. Our only test on a doped crystal whose bands overlap by over 0.1 eV in r²SCAN was Cu₃SbSe₄, which is really a semiconductor, and there it missed measured coefficients by up to 370 μV/K. Those tests were with spin–orbit coupling."}, "notes": ["Each mass is that of one parabolic band with as many electrons and the same conductivity or Seebeck coefficient. Those are of the electrons alone, and count the undoped crystal's own among them.", "While one sign of carrier conducts, the coefficient depends on how the relaxation time changes with energy, and not on its length. The second set of values has scattering in proportion to the density of states, which in doped crystals missed measurements by more, nearly always falling short, and sometimes had the wrong sign. Among undoped semimetals it had the measured sign in CoSi, NbP, NbAs, TaAs and ScAs, but on r²SCAN's bands not in Fe₂VAl.", "Doping only moves the Fermi level in the static crystal's bands, which is crude at 10²¹ per cm³. Phonon drag and polarons are left out, and whether the crystal can be so doped or so heated isn't calculated.", "The remaining notes are on the crystal's structure and ground state.", "Tm is calculated as trivalent, with its 4f electrons held in the core, so their moment and levels are left out. Its PAW file is pslibrary's, regenerated with an added f projector that was set by agreement with VASP."], "caution": "Some of these results are doubtful; see the notes after them.", "structure": {"cell": {"a": 5.576}, "sites": [["Tm", "4a", 0, 0, 0], ["P", "4b", 0.5, 0.5, 0.5]], "relaxed_in": "r²SCAN", "starting_structure": "a calculated one from the Materials Project"}, "values": {"net_doping_per_cm3": [1e+18, 1e+19, 1e+20, 1e+21], "seebeck_coefficient_microvolt_per_K": {"300 K": [-6, -6, -8, -16], "600 K": [-11, -11, -14, -30], "900 K": [-15, -15, -20, -42]}, "seebeck_coefficient_with_scattering_by_density_of_states_microvolt_per_K": {"300 K": [-7, -7, -7, -8], "600 K": [-11, -11, -13, -16], "900 K": [-15, -15, -18, -23]}, "conductivity_over_relaxation_time_1e18_per_ohm_m_s": {"300 K": [66, 67, 69, 120], "600 K": [68, 68, 70, 120], "900 K": [71, 71, 73, 120]}, "undoped_seebeck_coefficient_microvolt_per_K": {"300 K": -6, "600 K": -11, "900 K": -15}, "undoped_seebeck_coefficient_with_scattering_by_density_of_states_microvolt_per_K": {"300 K": -7, "600 K": -11, "900 K": -15}, "undoped_conductivity_over_relaxation_time_1e18_per_ohm_m_s": {"300 K": 66, "600 K": 68, "900 K": 71}, "undoped_carriers_of_each_sign_per_cm3": {"300 K": 2.4e+20, "600 K": 2.5e+20, "900 K": 2.8e+20}, "fermi_level_above_the_conduction_band_bottom_eV": {"300 K": [0.29, 0.29, 0.33, 0.64], "600 K": [0.29, 0.29, 0.33, 0.64], "900 K": [0.29, 0.29, 0.33, 0.63]}, "conductivity_mass_in_electron_masses": {"300 K": [0.18, 0.18, 0.18, 0.24], "600 K": [0.18, 0.18, 0.19, 0.24], "900 K": [0.19, 0.19, 0.2, 0.25]}, "seebeck_mass_in_electron_masses": {"300 K": [0.45, 0.45, 0.46, 0.55], "600 K": [0.46, 0.46, 0.47, 0.55], "900 K": [0.47, 0.47, 0.48, 0.55]}, "highest_power_factor_over_relaxation_time_1e10_W_per_m_K2_s": {"300 K": 2.9, "600 K": 10, "900 K": 21}, "doping_at_that_power_factor_per_cm3": {"300 K": 1e+21, "600 K": 1e+21, "900 K": 1e+21}, "seebeck_coefficient_at_that_power_factor_microvolt_per_K": {"300 K": -16, "600 K": -30, "900 K": -42}, "overlap_of_these_bands_eV": 0.6}, "ground_state": {"method": "r²SCAN", "program": "our DFT code", "energy_above_hull_meV_per_atom": 0, "magnetic_order_without_4f_moments": "none"}, "notes_on_the_results": {"notes": ["The bands are r²SCAN's, corrected by a fit to HSE06's own levels at 64 k-points. Near the edges the fit misses a point that is left out of it by about 1 meV, on average.", "The bands have an overlap of 0.60 eV, against an overlap of 0.71 eV in r²SCAN. A narrow gap or an overlap can change much with the method, and these results with it. The 4f electrons of Tm are held in the core. That leaves out their moments, which would scatter the carriers, and their levels, which may lie in the gap and trap them.", "Within 0.3 eV of their bottom, the conduction bands have minima at X (3 valleys). Valleys with a barrier of under 15 meV between them count as one.", "These bands leave out spin–orbit coupling, which our DFT code can't give with the PAW files that we made to hold 4f in the core. It would change the coefficient wherever it splits or moves a band's edge. In VASP's r²SCAN, the bands have an overlap of 0.77 eV with it, and an overlap of 0.70 eV without.", "BoltzTraP2 interpolated the bands from 509 k-points that symmetry leaves distinct, and misses further points in and around the overlap by about 1 meV.", "If the real crystal has a gap, even HSE06 may leave it too narrow or closed, since the structure was relaxed without one, which can move the bonds that set it.", "The undoped crystal's own electrons and holes change the coefficient by 10 μV/K or more up to 10²⁰ per cm³ at 300 K, up to 10²⁰ at 600 K and up to 10²⁰ at 900 K, and the second set's often at heavier doping and lower temperature too. Those values hang on the overlap, and on giving electrons and holes the same relaxation time.", "The undoped values hang on the overlap, and the coefficient above all on the assumption that electrons and holes have the same relaxation time.", "The highest power factor is sought among the dopings of 10¹⁷ to 10²¹ per cm³ that give the coefficient the carriers' own sign, and leave the Fermi level within 0.5 eV of the overlap. At 300, 600 and 900 K it is still rising at one of those limits. At 300, 600 and 900 K its coefficient is under 100 μV/K in size, so the carriers' own conduction of heat would leave a poor thermoelectric."]}, "run_times": {"this_property": ["Our DFT code, r²SCAN single point with band energies, 6 runs (2 atoms, 11×11×11 k-mesh): from 4 s (bands at 16 k-points) to 8 s (bands at 244 k-points) on 4 vCPUs, summing to 37 s.", "Gaussian-process model of a hybrid's correction to the bands, 3 runs: 2 s each on 4 vCPUs (AMD EPYC), summing to 6 s.", "Our DFT code, HSE06 single point with band energies, 2 runs (2 atoms, 6×6×6 k-mesh, light settings): 59 s (bands at 20 k-points) and 1.7 min (bands at 28 k-points) on 16 vCPUs (AMD EPYC).", "BoltzTraP2, band interpolation and Boltzmann transport (2 atoms, 4 bands, 509 irreducible k-points): 40 s on 4 vCPUs (AMD EPYC).", "BoltzTraP2, band interpolation and search for valleys (2 atoms, 4 bands, 509 irreducible k-points): 45 s on 4 vCPUs (AMD EPYC).", "Together these used 51 vCPU-minutes."]}}